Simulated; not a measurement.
{"formula": "Li", "space_group": "Im-3m", "property": "sound speeds, the Debye temperature, and rough estimates of the thermal conductivity", "method": {"name": "Christoffel's equation for sound, starting from the crystal as relaxed in LDA", "program": "dft", "in_general": "The elastic constants, from strained cells in the ground state's own method, give the speeds and the Debye temperature. Cahill's model gives the conductivity of a glass, and Slack's formula a rough one for the crystal, with no scattering calculated and the anharmonicity guessed from Poisson's ratio. In our test on 51 measured crystals, with r²SCAN's elastic constants, Slack's was typically off by a factor of 2.6, either way. The ground state's own program gives the stresses. Our own scripts fit the elastic constants to them, and apply the published formulas."}, "caution": "Some of these results are doubtful; see the notes after them.", "values": {"longitudinal_sound_speed_of_a_polycrystal_in_km/s": null, "shear_sound_speed_of_a_polycrystal_in_km/s": null, "Debye_mean_of_the_sound_speeds_in_km/s": null, "highest_sound_speed_in_any_direction_in_km/s": null, "lowest_sound_speed_in_any_direction_in_km/s": null, "acoustic_impedance_of_a_polycrystal_in_MRayl": null, "Debye_temperature_from_the_elastic_constants_in_K": null, "least_lattice_thermal_conductivity_at_300_K_by_Cahill's_model_in_W/(m_K)": null, "lattice_thermal_conductivity_at_300_K_by_Slack's_formula_in_W/(m_K)": null}, "structure": {"cell": {"a": 3.362}, "sites": [["Li", "2a", 0, 0, 0]], "relaxed_in": "LDA", "starting_structure": "a measured one from the Crystallography Open Database"}, "notes_on_the_results": {"notes": ["Sound, from the elastic constants by the DFT code's LDA: there are no speeds to give.", "Elastic constants in GPa (atoms relaxed under strains of about 2%): C₁₁ = 15.6, C₁₂ = 14.7, C₄₄ = 11.3.", "Hill's mean would give a bulk modulus of 15.0 GPa and a shear modulus of 4.0 GPa. Those may be far off, and don't count as results, since a strain in the proportions ε₁ = ε₂ = −0.5, ε₃ = 1 costs too little to tell whether the crystal is mechanically stable."]}, "run_times": {"this_calculation": ["LDA relaxation in a fixed cell for the elastic constants, 2 runs (1 atom, 28×28×28 k-mesh, 1 step): 4 s each on 4 vCPUs (AMD EPYC)."]}}